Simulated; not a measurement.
{"formula": "Sr2Pt4CuAs3", "space_group": "P-4m2", "property": "relaxed structure and formation energy", "method": {"name": "r²SCAN", "program": "our DFT code", "known_error": "On compounds other than oxides and halides in our tests, it missed measured formation enthalpies by 0.06 eV per atom and volumes by 1.6% on average. Its competing phases and elements may have used any of our builds. Put on one zero, their energies agreed within 0.13 meV per atom in nine of ten, but about one magnetic run in fifty ended in another state."}, "notes": ["A learned potential took the relaxation's first steps, and DFT finished it. No distortion of lower symmetry was looked for, except any that an order of spins or orbitals brings, so the crystal may be unstable against one.", "The values with spin–orbit coupling rest on a further run, with no atom moved. All the others leave it out. In our tests on six compounds, our DFT code and VASP differed by 0.01 eV per atom on average in the coupling's effect on the formation energy.", "The hull is built from a list of measured and predicted phases of these elements, in the same method. Most of those were relaxed by a learned potential and then loosely by DFT, which in a few left the potential's cell as it was.", "In our tests the cohesive energies of 22 transition metals missed by 0.4 eV per atom on average, and a compound carries its elements' errors in proportion.", "The states at the Fermi level are averaged over about 0.1 eV.", "A label such as Pt1 counts that element's sites, in the structure's order.", "The formation energy is relative to fcc Sr (ferromagnetic in r²SCAN, unlike the real metal; the moments lower that metal by about 8 meV per Sr atom), fcc Pt, fcc Cu and black As (not its usual form).", "Our list of phases has no other structure of this formula, so none was compared."], "values": {"formation_energy_eV_per_atom": -0.783, "energy_above_hull_meV_per_atom": 68, "cohesive_energy_eV_per_atom": 4.67, "band_gap_eV": 0.0, "states_at_fermi_level_per_eV_per_atom": 0.42, "unenhanced_sommerfeld_coefficient_mJ_per_K2_per_mol_of_atoms": 0.99, "density_g_per_cm3": 10.63, "volume_Å3_per_atom": 19.43, "magnetic_order": "none", "formation_energy_with_spin_orbit_eV_per_atom": -0.759, "band_gap_with_spin_orbit_eV": 0.0, "states_at_fermi_level_with_spin_orbit_per_eV_per_atom": 0.42, "dimensions_of_bonding": 3, "is_polar": false, "nearest_neighbours_Å": {"Pt–As": 2.47, "Pt–Cu": 2.51, "Sr–Cu": 3.28}, "neighbours": {"Sr": "2 Cu at 3.28 Å, 6 As (2 at 3.28 and 4 at 3.37 Å) and 8 Pt (4 at 3.36 and 4 at 3.37 Å) [SrAs₆ trigonal prism; 1 more As at 3.83 Å]", "Pt1 and Pt2": "4 As at 2.57 Å, 4 Pt at 3.13 Å and 4 Sr at 3.36 Å [PtAs₄ tetrahedron, angles 105 to 119°]", "Pt3": "3 As (1 at 2.47 and 2 at 2.51 Å), 2 Cu at 2.51 Å and 4 Sr at 3.37 Å", "Cu": "4 Pt at 2.51 Å and 4 Sr at 3.28 Å", "As1": "4 Pt at 2.51 Å and 4 Sr at 3.28 Å", "As2": "5 Pt (1 at 2.47 and 4 at 2.57 Å) and 4 Sr at 3.37 Å"}, "lowest_mixture_of_other_formulas": [{"formula": "SrPtAs", "space_group": "I4_1md", "share_of_atoms": 0.35, "formation_energy_eV_per_atom": -1.164, "structure_is_from": "Alexandria"}, {"formula": "SrPt4As6", "space_group": "C2/c", "share_of_atoms": 0.333, "formation_energy_eV_per_atom": -0.769, "structure_is_from": "the Materials Project"}, {"formula": "SrPt3Cu2", "space_group": "P6/mmm", "share_of_atoms": 0.3, "formation_energy_eV_per_atom": -0.587, "structure_is_from": "OQMD"}, {"formula": "Sr2Pt8As", "space_group": "Amm2", "share_of_atoms": 0.017, "formation_energy_eV_per_atom": -0.712, "structure_is_by_analogy": true}], "energy_above_that_mixture_meV_per_atom": 68}, "structure": {"cell": {"a": 4.428, "c": 9.912}, "sites": [["Sr", "2g", 0, 0.5, 0.2555], ["Pt", "1a", 0, 0, 0], ["Pt", "1b", 0.5, 0.5, 0], ["Pt", "2g", 0, 0.5, 0.6196], ["Cu", "1c", 0.5, 0.5, 0.5], ["As", "1d", 0, 0, 0.5], ["As", "2g", 0, 0.5, 0.8693]], "relaxed_in": "r²SCAN", "before_relaxation": {"source": "a calculated one from the Alexandria database", "space_group": "P-4m2", "cell": {"a": 4.485, "c": 9.942}, "sites": [["Sr", "2g", 0, 0.5, 0.2559], ["Pt", "1a", 0, 0, 0], ["Pt", "1b", 0.5, 0.5, 0], ["Pt", "2g", 0, 0.5, 0.6201], ["Cu", "1c", 0.5, 0.5, 0.5], ["As", "1d", 0, 0, 0.5], ["As", "2g", 0, 0.5, 0.8708]]}}, "notes_on_the_results": {"notes": ["Through its 6 As, Sr shares faces with 2 Sr, edges with 2 Sr and 9 Pt, and corners with 8 Sr (Sr–As–Sr 123 to 137°) and 10 Pt. Through their 4 As, Pt1 and Pt2 each share edges with 4 Sr and 4 Pt, and corners with 8 Sr and 8 Pt (Pt–As–Pt 119 to 120°). Through its 3 As, Pt3 shares edges with 5 Sr, and corners with 2 Sr and 10 Pt (Pt–As–Pt 103 to 124°). That count leaves out Cu.", "No lower state came from starting with parallel or opposed spins."]}, "run_times": {"relaxation_and_ground_state": ["The learned potential PET-MAD, first guess at the structure, which DFT may not use (10 atoms): 19 s on 4 vCPUs (Intel Xeon).", "Our DFT code, r²SCAN single point, 9 runs (10 atoms): from 10 s (192 k-points, light settings) to 22 s (486 k-points) on 4 vCPUs (AMD EPYC), summing to 2.3 min.", "Our DFT code, r²SCAN single point, 3 runs (20 atoms, spin-polarised, light settings): from 12 s (98 k-points) to 62 s (128 k-points) on 16 vCPUs, summing to 86 s.", "Our DFT code, r²SCAN relaxation (10 atoms, 196 k-points, 5 steps): 21 s on 4 vCPUs (AMD EPYC).", "Our DFT code, r²SCAN single point with band energies (10 atoms, 256 k-points, bands at 126 k-points): 16 s on 16 vCPUs (Intel Xeon).", "Our DFT code, r²SCAN single point with density of states (10 atoms, 147 k-points, 1,176-point k-mesh for the density of states): 15 s on 16 vCPUs (Intel Xeon).", "Our DFT code, r²SCAN+SOC single point with density of states (10 atoms, 147 k-points, 1,176-point k-mesh for the density of states): 29 s on 16 vCPUs (AMD EPYC).", "Together these used 51 vCPU-minutes."]}}